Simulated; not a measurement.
{"formula": "ZrRh3", "space_group": "Pm-3m", "property": "relaxed structure and ground state", "method": {"name": "vdW-DF3-opt2", "program": "VASP 6.6.1", "in_general": "The crystal is relaxed with density functional theory in VASP, a plane-wave PAW code, using vdW-DF3-opt2, a nonlocal van der Waals functional, with spin. DFT starts from a learned potential's guess (PET-MAD or PET-OMat) where that lies near the starting structure, and from the starting structure too where the guess goes far. A few collinear magnetic orders are tried wherever a moment survives, and the relaxation keeps the starting symmetry unless such an order lowers it. All this is at 0 K, for perfectly ordered crystals, without zero-point energy, spin–orbit coupling or a Hubbard U. VASP gives the energies, forces and stresses, and our own optimiser moves the atoms and the cell, with the stress corrected for the finite cutoff."}, "structure": {"cell": {"a": 3.929}, "sites": [["Zr", "1a", 0, 0, 0], ["Rh", "3c", 0, 0.5, 0.5]], "relaxed_in": "vdW-DF3-opt2", "starting_structure": "a measured one from the Crystallography Open Database", "before_relaxation": {"space_group": "Pm-3m", "cell": {"a": 3.92}, "sites": [["Zr", "1a", 0, 0, 0], ["Rh", "3c", 0, 0.5, 0.5]]}}, "values": {"volume_Å3_per_atom": 15.16, "density_g_per_cm3": 10.95, "formation_energy_eV_per_atom": -0.712, "band_gap_eV": 0.0, "magnetic_order": "none"}, "measured": ["Measured at an unlisted temperature: a = 3.920 Å (Institute of Physics Conference Series 37, 85, 1978; COD 1539035). The relaxed volume is 0.7% larger."], "notes_on_the_results": {"notes": ["Relaxed ZrRh₃: space group Pm-3m, 4 atoms in the primitive cell, 15.16 Å³ per atom, 10.95 g/cm³", "Neighbours: Zr has 12 Rh at 2.78 Å [cuboctahedron]. Rh has 4 Zr at 2.78 Å and 8 Rh at 2.78 Å [cuboctahedron]. The shortest Zr–Zr distance is 3.93 Å.", "Formation energy: −0.712 eV per atom, from hcp Zr (space group P6_3/mmc) and fcc Rh (space group Fm-3m).", "Magnetism: no moments. No lower state came from starting with parallel spins.", "Band gap (vdW-DF3-opt2): none, so it is a metal. The density of states at the Fermi level, averaged over about 0.1 eV, is 0.87 per eV per atom."]}, "run_times": {"this_calculation": ["VASP, vdW-DF3-opt2 single point, 3 runs (4 atoms, light settings): from 19 s (5×5×5 k-mesh, spin-polarised) to 31 s (500 k-points) on 16 vCPUs, summing to 79 s.", "The learned potential PET-OMat, finite-difference Hessian to precondition DFT's relaxation, 2 runs (4 atoms): 11 to 12 s each on 4 vCPUs (Intel Xeon).", "VASP, vdW-DF3-opt2 relaxation, 2 runs (4 atoms, 3 steps): 55 s (500 k-points) and 2.0 min (2,048 k-points) on 16 vCPUs.", "VASP, vdW-DF3-opt2 single point with band energies (4 atoms, 686 k-points, bands at 85 k-points): 49 s on 16 vCPUs (AMD EPYC).", "Together these used 82 vCPU-minutes."]}}